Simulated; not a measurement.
{"formula": "FePd9Au2", "space_group": "P4/mmm", "property": "altermagnetism and spin splitting", "method": {"name": "r²SCAN", "program": "dft", "known_error": "Its classing of a given order agreed with a second analysis for all 137 antiferromagnets in our tests, so it is as sure as the calculated order and structure."}, "notes": ["These values belong to the calculated collinear order, which may well not be the real one, and another order would have others.", "The values leave out spin–orbit coupling.", "The remaining notes are on the crystal's structure and ground state.", "r²SCAN puts the magnetic metals Cr, Fe and Co too low in energy beside many of their compounds, so one that has been made can seem unstable, most of all where that element is among its competing phases.", "r²SCAN can give a metal moments that are too large, or that the real one lacks, and can choose the wrong order."], "caution": "The crystal's structure or ground state is in some doubt; see the notes after the results.", "structure": {"cell": {"a": 3.936, "c": 11.741}, "sites": [["Fe", "1a", 0, 0, 0], ["Pd", "1c", 0.5, 0.5, 0], ["Pd", "2e", 0, 0.5, 0.5], ["Pd", "2h", 0.5, 0.5, 0.3276], ["Pd", "4i", 0, 0.5, 0.1566], ["Au", "2g", 0, 0, 0.3298]], "relaxed_in": "r²SCAN", "starting_structure": "a calculated one from the Alexandria database"}, "values": {"is_altermagnet": false, "largest_spin_moment_within_a_sphere_μB": 3.59}, "ground_state": {"method": "r²SCAN", "program": "dft", "energy_above_hull_meV_per_atom": 9, "magnetic_order": "antiferromagnetic", "kind_of_order_is_decided_in_this_method": false}, "notes_on_the_results": {"notes": ["In the calculated order, spins are parallel out to 11.13 Å, and opposed in all of the Fe–Fe pairs at 11.74 Å and in none at 11.81 Å. The real crystal's pattern can be another.", "It isn't an altermagnet, since a translation takes one spin's atoms to the other's, which makes the two spins' bands the same at every k-point. None of the orders that were searched is one.", "The remaining notes are on the crystal's structure and ground state.", "The magnetic order is undecided, since the lowest states are too close to rank with confidence."]}}